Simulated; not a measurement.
{"formula": "LaScSi", "space_group": "I4/mmm", "property": "Bader charges", "method": {"name": "r²SCAN, with Bader's analysis of the density", "program": "our DFT code", "known_error": "In our tests on over 100 crystals, our DFT code's and VASP's mean charges of an element differed by 0.01 e in the median, and by about 0.3 e at most, in perchlorates, where our DFT code's match a calculation with all the electrons."}, "notes": ["A Bader charge is not an oxidation state: in a salt it's usually smaller, and in an alloy it also counts how the atoms share the space.", "Our own script averages the atoms' charges, and gives any maximum of the density on a bond between two like atoms of a non-metal or metalloid to those atoms.", "Electrons between the atoms, as in an electride, count as an atom's unless the density has a maximum there.", "The remaining notes are on the crystal's structure and ground state.", "r²SCAN can give a metal moments that are too large, or that the real one lacks, and can choose the wrong order."], "values": {"mean_charges_e": {"La": 1.21, "Sc": 1.01, "Si": -2.22}, "mean_basin_volumes_Å3": {"La": 26.7, "Sc": 16.1, "Si": 34.3}}, "structure": {"cell": {"a": 4.352, "c": 16.283}, "sites": [["La", "4e", 0, 0, 0.177], ["Sc", "4c", 0, 0.5, 0], ["Si", "4e", 0, 0, 0.3827]], "relaxed_in": "r²SCAN", "starting_structure": "a calculated one from the Materials Project"}, "ground_state": {"method": "r²SCAN", "program": "our DFT code", "energy_above_hull_meV_per_atom": 0, "magnetic_order": "ferromagnetic"}, "run_times": {"this_property": ["Our DFT code, r²SCAN single point with Bader charges (6 atoms, 576 k-points, spin-polarised): 33 s on 4 vCPUs (AMD EPYC)."]}}